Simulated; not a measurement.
{"property": "capture of carriers at a defect's level", "host": "monoclinic HfO₂", "formula": "HfO2", "space_group": "P2_1/c", "defect": "Ca on a site of Hf next to an interstitial Cu", "symbol": "Ca_Hf–Cu_i", "level": "(-1/-2)", "series": ["Capture at the levels of Ca_Hf–Cu_i in monoclinic HfO₂", "Capture at the (-1/-2) level of Ca_Hf in monoclinic HfO₂, alone and with a neighbouring defect", "Capture at the (-1/-2) level of Cu_i in monoclinic HfO₂, alone and with a neighbouring defect"], "method": "Every value is calculated by DFT, and not measured, in our plane-wave PAW DFT code. Each is under its method's name: the screened hybrid HSE06; DD-r²SCAN, which is r²SCAN with a share of 1/ε∞ = 0.22 of unscreened exact exchange; the middle-range hybrid HISS; or plain r²SCAN, whose gap is too narrow. The cell has 144 sites, on r²SCAN's lattice, with one mean-value k-point and smooth cutoffs centred on 510 eV (HSE06 and HISS) and 540 eV (DD-r²SCAN and r²SCAN). Each charge's start came from a search of many sites, shapes and spins in r²SCAN and HSE06, on an earlier build. HSE06 relaxed those starts. To find two states that a downhill path joins, one charge's structure is then given the other charge and relaxed. Each method relaxed both states at those spins, and followed each along the line through the minima, with closed shells kept unpolarised. Lower electronic states were searched for at both minima's structures, and not at the other points. The points take a looser SCF tolerance than the default, which moved a test's energy by under 0.2 meV. Where the carrier leaves its orbital on the defect, the difference of the two curves is extended as a straight line. Levels have Kumagai and Oba's correction (Phys. Rev. B 89, 195205), and count from that method's own band edges. The ions beyond the cell are added, as a second vibration that a point charge displaces, to the relaxation energies, Huang–Rhys factors, light, barriers and cross-sections. Cross-sections follow Alkauskas, Yan and Van de Walle (Phys. Rev. B 90, 075202), on each method's anharmonic curves. All take HSE06's electron–phonon coupling with the bands within 26 meV of the edge, uncorrected for the cell's charge, and a point charge's Sommerfeld factor at HSE06's harmonic mean mass. That analysis is by our own code. There is no spin–orbit coupling, dispersion term, vibrational entropy or narrowing of the gap by vibrations.", "lab_check": {"result": "This kind missed most of the marks that were set before it was compared with measurements. Only its levels passed. The figures are HSE06's, mostly for Si, Ge and GaN, and no gate oxide or silicon nitride was checked.", "levels": "Passed in HSE06 and DD-r²SCAN, and missed in the other two. 55 of 57 were found, and missed by 0.13 eV on average (10% of the gap), and by up to 0.67. DD-r²SCAN's missed by 0.13, HISS's by 0.18 and r²SCAN's by 0.28. Differences within a host missed by 0.14 eV, which is 90% of their mean size, though those over 0.2 eV had the right sign in 93% of pairs. The only three in oxides (Ga₂O₃ and ZnO) were all about 0.4 eV too shallow (34 to 71% of their depth). HSE06's gaps of GaN and AlN are 8% too narrow, and the other hybrids' 5 to 16% too wide. Oxides' gaps may be further off.", "relaxation_energies": "Missed. 20 were too large by 0.17 eV on average (53% of the measured mean), as an offset and not a factor, and the other hybrids' were larger still. In GaN about 0.07 eV of that comes from how the measured ones are defined. Changes within a host were good to 28%, and those over 0.1 eV had the right sign in 96% of pairs. Ten phonon energies were 37% too low, largely as they leave out the ions beyond the cell.", "light": "Missed. All 16 energies were too low, by 0.45 eV on average (17%; DD-r²SCAN's missed by 12% and HISS's by 11%) and by up to 1.3 in ZnO, though changes over 0.2 eV within a host all had the right sign. Ten widths in GaN were within 11% on average, but their order was unreliable.", "cross_sections": "Missed badly. 30 of 44 got a value. The 16 that release under three times their relaxation energy were off by a median factor of 10, and by up to 10⁵. The other 14 were off by a median factor of about 6,000, and by up to 10¹⁰ or more, nearly all too low, as were all 7 at attractive centres.", "barriers": "Missed. The cross-sections' own had a value for only 11, which missed by 0.02 eV on average, or as much as their size. Of the 16 classical barriers on the curves, 8 were under 0.1 eV, and the rest were 0.12 to 2.3 eV. So a high barrier or a small cross-section here doesn't show that the real capture is slow."}, "known_error": "A random sample, of 69 levels of 25 defects, was repeated in HSE06 in a cell about twice as large, at one k-point. In gaps over 2 eV the levels moved by 0.3% of the gap on average, the relaxation energies by 1.5% of their mean and the barriers by 5% of theirs. In narrower gaps those were 1.3%, 7% and 27%, the last mostly in a few cases. Cross-sections typically moved under twofold, but at worst by over 10⁵ (in Ge). By the later, fuller set of those repeats, about one in nine distances between the minima, and one in seven Huang–Rhys factors, moved by 10% or more. Searching 26 crossings in all coordinates changed their barriers by about 20% of their mean, and lowered 5 by over 0.1 eV. In a small cell, VASP's HSE06 repeated 172 sums of the two relaxation energies to 0.3% of their mean in the wider gaps, and to 0.5% in the narrower. In one more it ended in another electronic state, and was 55% higher. A barrier that rests on an extended curve is rough. Searching 61 defects again, with three times the random moves, found a lower state at 7 of their 183 stable charges (4%).", "definitions": "Q is the mass-weighted distance along the straight line from the higher charge's minimum (x = 0) to the lower's (x = 1). A charge's relaxation energy is its energy at the other's structure above its own minimum. Its phonon energy is from the cell's curvature along Q about that minimum, and its Huang–Rhys factor counts the phonons in its relaxation. A barrier on the curves is the least classical energy at which the two states meet, with the carrier at its band's edge. Tunnelling or a crossing off the line can make a real activation energy far lower, and a repulsive centre's field adds to it. Marcus's is (released − λ)²/4λ, for the mean relaxation energy λ, where the two are within twofold. A capture is inverted if it releases more than the final charge's relaxation energy. Light's energies are vertical ones, between the level and that band's edge. They're given where they lie in the gap and both charges keep the carrier on the defect, and don't show that it glows. A width is at half height, for a Gaussian. It takes one vibration along the line for all those in the cell, and so is narrower than they would give wherever soft and stiff ones both take part. A cross-section is for direct capture by many phonons alone, into one final structure, and is the coefficient over √(3kT/m), with the density-of-states mass. It leaves out capture through excited or hydrogen-like states, other vibrations, Auger capture and light, so a real one can be far larger. The carrier is taken to be in its band, though many oxides trap holes by themselves. A host's atom between the sites, with an empty site beside it, has sometimes just swung aside by about 1 Å, with its bonds whole. A small v is a vacancy.", "notes_with_values_in_HSE06_unless_they_name_another_method": ["In this host HSE06 traps a hole with no defect, about 0.11 eV from its band's edge. So a defect binds one only by as much as its level is deeper than that.", "Some of these results are doubtful; see the notes after them."], "band_gap_eV": {"HSE06": 5.72, "DD-r²SCAN": 6.58, "HISS": 6.58, "r²SCAN": 4.59}, "level_above_valence_band_eV": {"HSE06": 5.33, "DD-r²SCAN": 5.83, "HISS": 6.08, "r²SCAN": 4.47}, "distance_between_the_minima_u½Å": {"HSE06": 3.09, "DD-r²SCAN": 3.18, "HISS": 3.23, "r²SCAN": 3.03}, "longest_move_of_an_atom_Å": {"HSE06": 0.21, "DD-r²SCAN": 0.21, "HISS": 0.21, "r²SCAN": 0.21}, "part_of_each_relaxation_energy_from_ions_beyond_the_cell_eV": 0.28, "states": [{"charge": -1, "net_spin_μB": 0, "structure_in_HSE06": "One Ca lies on a 7-fold site of Hf, with 7 O at 2.26 to 2.37 Å and 1 Cu at 2.65 Å. One Cu lies between the sites, with 4 O at 1.90 to 2.41 Å, 3 Hf at 2.62 to 2.84 Å and 1 Ca at 2.65 Å. Those two atoms are 2.65 Å apart.", "relaxation_energy_eV": {"HSE06": 1.27, "DD-r²SCAN": 1.35, "HISS": 1.39, "r²SCAN": 1.21}, "phonon_energy_meV": {"HSE06": 30, "DD-r²SCAN": 31, "HISS": 31, "r²SCAN": 30}, "Huang_Rhys_factor": {"HSE06": 36.0, "DD-r²SCAN": 38.0, "HISS": 39.0, "r²SCAN": 34.0}}, {"charge": -2, "net_spin_μB": 1, "structure_in_HSE06": "One Ca lies on a 7-fold site of Hf, with 7 O at 2.25 to 2.37 Å and 1 Cu at 2.59 Å. One Cu lies between the sites, with 4 O at 1.95 to 2.38 Å, 1 Ca at 2.59 Å and 3 Hf at 2.61 to 2.75 Å. Those two atoms are 2.59 Å apart.", "relaxation_is_a_rough_one_from_an_extended_curve_in": "HSE06, DD-r²SCAN, HISS and r²SCAN", "relaxation_energy_eV": {"HSE06": 1.05, "DD-r²SCAN": 1.14, "HISS": 1.18, "r²SCAN": 1.01}, "phonon_energy_meV": {"HSE06": 29, "DD-r²SCAN": 29, "HISS": 29, "r²SCAN": 27}, "Huang_Rhys_factor": {"HSE06": 30.0, "DD-r²SCAN": 33.0, "HISS": 34.0, "r²SCAN": 30.0}}], "electron_capture": {"reaction": "Ca_Hf–Cu_i(-1) + e⁻ → Ca_Hf–Cu_i(-2)", "centre": "repulsive", "energy_released_eV": {"HSE06": 0.39, "DD-r²SCAN": 0.75, "HISS": 0.49, "r²SCAN": 0.12}, "barrier_rests_on_an_extended_curve_in": "DD-r²SCAN and r²SCAN", "barrier_on_the_curves_eV": {"DD-r²SCAN": 0.04}, "Marcus's_barrier_eV": {"HSE06": 0.13, "DD-r²SCAN": 0.05, "HISS": 0.12, "r²SCAN": 0.22}, "absorbed_light_that_frees_the_carrier_eV": {"HSE06": 1.66, "DD-r²SCAN": 2.09, "HISS": 1.88, "r²SCAN": 1.32}, "direct_multiphonon_cross_section_at_300_K_cm²": {"HSE06": 3.4e-18, "DD-r²SCAN": 8.7e-17, "HISS": 4.3e-18, "r²SCAN": 7.8e-20}, "its_range_among_the_hybrids_in_decades": 1.4, "in_HSE06": {"coupling_eV_per_u½Å": 0.041, "coupling_taken_at": "Ca_Hf–Cu_i(-2)", "Sommerfeld_factor_at_300_K": 0.009, "coefficient_at_300_K_cm³_per_s": 3.2e-11, "cross_section_cm²": {"150 K": 1.1e-19, "450 K": 1.7e-17}, "its_activation_energy_near_300_K_eV": 0.12}}, "hole_capture": {"reaction": "Ca_Hf–Cu_i(-2) + h⁺ → Ca_Hf–Cu_i(-1)", "centre": "attractive", "energy_released_eV": {"HSE06": 5.33, "DD-r²SCAN": 5.83, "HISS": 6.08, "r²SCAN": 4.47}, "barrier_on_the_curves_eV": {"HSE06": "over 2.5", "DD-r²SCAN": "over 2.5", "HISS": "over 2.5", "r²SCAN": "over 2.5"}, "Marcus's_barrier_eV": {"HSE06": "over 2.5", "DD-r²SCAN": "over 2.5", "HISS": "over 2.5", "r²SCAN": "over 2.5"}, "emitted_light_eV": {"HSE06": 4.06, "DD-r²SCAN": 4.49, "HISS": 4.69, "r²SCAN": 3.26}, "its_width_at_0_K_eV": {"HSE06": 0.54, "DD-r²SCAN": 0.55, "HISS": 0.55, "r²SCAN": 0.53}, "doubts_on_the_cross_section": "In HSE06 the capture releases over three times its relaxation energy, where one vibration gives far too little, and other routes usually take over. An attractive centre often captures much faster through its hydrogen-like states.", "direct_multiphonon_cross_section_at_300_K_cm²": {"HSE06": "under 1e-24", "DD-r²SCAN": "under 1e-24", "HISS": "under 1e-24", "r²SCAN": "under 1e-24"}, "in_HSE06": {"coupling_eV_per_u½Å": 0.0048, "coupling_taken_at": "Ca_Hf–Cu_i(-2)", "Sommerfeld_factor_at_300_K": 30.0}}, "agreement_between_methods": {"the_level_lies": {"in the gap's upper half": "HSE06, DD-r²SCAN, HISS and r²SCAN"}, "the_lower_barrier_on_the_curves_is": {"the electron's": "HSE06, DD-r²SCAN, HISS and r²SCAN"}, "the_electron's_capture_is": {"not inverted": "HSE06, DD-r²SCAN, HISS and r²SCAN"}, "the_hole's_capture_is": {"inverted": "HSE06, DD-r²SCAN, HISS and r²SCAN"}, "range_of_λ_among_the_hybrids_as_percent_of_its_mean": 10}, "atoms_in_HSE06": {"orbital_that_takes_the_carrier": "By Löwdin's projections at x = 0.5 and one k-point, which can make like atoms differ, it has 24% on Hf1 (mostly d), 15% on Cu1 (mostly s), 13% on Hf2 (mostly d), 8% on Hf3 (mostly d) and 5% on O1 (mostly p), and 5% on the half of the atoms that is furthest from the defect.", "bonds_and_near_distances_that_change_most_Å_from_-1_to_-2": ["O3–Cu1 2.025 → 2.297", "Hf2–Cu1 2.843 → 2.680", "O3–Hf4 2.195 → 2.084", "O12–Hf5 2.193 → 2.114", "Hf1–O14 2.115 → 2.184", "O13–Hf1 2.079 → 2.145"], "columns": "atom | place at x = 0, in Å from the defect's middle | move to x = 1, in Å | moments at x = 0 and 1, in μB | Bader charges likewise", "nearest_atoms": ["Ca1 | -1.25 0.08 0.44 | -0.02 0.01 0.01 | 0.00 0.00 | 1.56 1.55", "Cu1 | 1.25 -0.08 -0.44 | -0.05 0.09 0.10 | 0.00 0.21 | 0.62 0.30", "O1 | 0.66 1.27 0.75 | -0.12 0.12 0.12 | 0.00 0.07 | -1.32 -1.32", "O2 | 0.08 -1.65 -0.32 | 0.03 0.05 -0.02 | 0.00 0.01 | -1.34 -1.34", "O3 | 2.87 -0.97 -1.27 | 0.11 -0.11 -0.03 | 0.00 0.07 | -1.39 -1.40", "O4 | -2.81 -1.18 1.48 | 0.00 -0.01 0.00 | 0.00 0.00 | -1.41 -1.41", "O5 | -1.81 1.60 -1.13 | 0.00 0.01 0.00 | 0.00 0.00 | -1.40 -1.41", "O6 | -2.31 1.69 1.65 | -0.02 0.00 0.01 | 0.00 0.00 | -1.39 -1.39", "O7 | -0.31 -0.64 2.42 | -0.01 -0.01 0.00 | 0.00 0.00 | -1.35 -1.35", "O8 | -2.29 -1.08 -1.34 | 0.00 0.00 0.00 | 0.00 0.00 | -1.41 -1.41", "O9 | 2.47 -1.12 1.35 | -0.02 0.01 -0.01 | 0.00 0.01 | -1.42 -1.42", "O10 | 1.09 1.98 -1.97 | 0.04 0.12 -0.08 | 0.00 0.04 | -1.36 -1.37", "Hf1 | 2.30 0.51 -2.77 | -0.02 -0.03 0.10 | 0.00 0.20 | 2.72 2.61", "O11 | 0.55 -0.61 -2.94 | -0.02 -0.01 -0.01 | 0.00 0.01 | -1.37 -1.37", "O12 | 3.43 1.54 -1.07 | 0.11 0.02 -0.03 | 0.00 0.05 | -1.41 -1.42", "Hf2 | 1.85 2.67 -0.07 | -0.01 -0.07 -0.04 | 0.00 0.12 | 2.74 2.65", "Hf3 | 4.05 0.06 0.39 | -0.04 0.00 -0.04 | 0.00 0.07 | 2.75 2.72", "Hf4 | 4.47 -2.12 -2.23 | 0.03 -0.01 -0.02 | 0.00 0.02 | 2.77 2.75", "O13 | 1.52 1.13 -4.60 | 0.00 -0.02 0.02 | 0.00 0.00 | -1.36 -1.36", "O14 | 3.85 1.62 -3.69 | 0.00 -0.01 0.01 | 0.00 0.00 | -1.41 -1.41", "Hf5 | 4.48 3.08 -2.24 | 0.00 -0.01 -0.01 | 0.00 0.02 | 2.77 2.76"]}, "curves_in_HSE06": {"columns": "x | Q in u½Å | the cell's energy in eV above its own minimum, of Ca_Hf–Cu_i(-1) | of Ca_Hf–Cu_i(-2). Brackets mark a point that the curve leaves out, as one charge's electrons are changing their state there or before it, and a dash one that wasn't obtained.", "points": ["-1.43 | -4.43 | 2.636 | –", "-1.09 | -3.36 | 1.426 | –", "-0.73 | -2.27 | 0.618 | (1.276)", "-0.37 | -1.14 | 0.150 | (0.822)", "0.00 | 0.00 | 0.000 | (0.653)", "0.25 | 0.77 | 0.065 | 0.448", "0.50 | 1.55 | 0.254 | 0.216", "0.75 | 2.32 | 0.563 | 0.057", "1.00 | 3.09 | 0.988 | 0.000", "1.40 | 4.32 | 1.899 | 0.154", "1.78 | 5.51 | 3.040 | 0.610", "2.17 | 6.72 | 4.475 | 1.406", "2.58 | 7.98 | 6.260 | 2.604"]}, "host_crystal": {"primitive_cell_Å": ["5.1136 0.0000 -0.0068", "0.0000 5.1816 0.0000", "-0.8647 0.0000 5.2237"], "supercell_matrix": [[-1, 2, -1], [1, 2, 1], [2, -1, -1]], "nearest_image_Å": 12.4, "means_over_directions_in_r²SCAN": {"optical_permittivity": 4.55, "static_permittivity": 17.6, "mean_longitudinal_optical_phonon_meV": 83}, "masses_of_one_band_and_valley_in_HSE06": {"electron": {"density_of_states": 1.6, "harmonic_mean": 1.3}, "hole": {"density_of_states": 3.1, "harmonic_mean": 2.7}}}, "notes_on_the_results": {"notes_with_values_in_HSE06_unless_they_name_another_method": ["Ca_Hf–Cu_i(-2) is never the lowest charge (a negative U), by at least 0.12 eV: -1 and -3 are equal at 5.21 eV from the valence band's edge."]}, "run_times": ["HSE06 relaxation and search for lower electronic states in our DFT code, 3 runs (145 atoms): 33 to 38 s each on one H100.", "HSE06 in our DFT code: both charges' relaxations, the points of both curves, and the searches for lower electronic states (145 atoms): 231 s on one H100.", "HSE06 relaxation of the perfect supercell, and band edges in the primitive cell, in our DFT code (144 atoms): 19 s on one H200.", "HSE06 electron–phonon couplings with the band edges in our DFT code (145 atoms): 124 s on one H100.", "DD-r²SCAN in our DFT code: both charges' relaxations, the points of both curves, and the searches for lower electronic states (145 atoms): 324 s on one H100.", "DD-r²SCAN relaxation of the perfect supercell, and band edges in the primitive cell, in our DFT code (144 atoms): 17 s on one H200.", "HISS in our DFT code: both charges' relaxations, the points of both curves, and the searches for lower electronic states (145 atoms): 375 s on one H100.", "HISS relaxation of the perfect supercell, and band edges in the primitive cell, in our DFT code (144 atoms): 49 s on one H200.", "r²SCAN in our DFT code: both charges' relaxations, the points of both curves, and the searches for lower electronic states (145 atoms): 1,386 s on 32 vCPUs (AMD EPYC 9755).", "r²SCAN relaxation of the perfect supercell, and band edges in the primitive cell, in our DFT code (144 atoms): 20 s on 32 vCPUs (AMD EPYC)."]}